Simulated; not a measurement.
{"formula": "RbPt2Te3", "space_group": "R-3m", "property": "orbital make-up of the electronic states", "method": {"name": "r²SCAN+rVV10, with Löwdin's projections of the states", "program": "our DFT code", "known_error": "In our tests on 61 crystals, our DFT code and VASP agreed within 0.05 eV on a centre and 1 point on a share nine times in ten, but another choice of orbitals often changes a share by 10 to 60% of itself, and typically moves a centre by 0.1 eV, or by 0.3 for an early metal's d and 0.7 for a metal's p."}, "notes": ["Our DFT code projects the states on free atoms' orbitals, made orthogonal by Löwdin's method, and our own script averages over energy, so counts and shares are approximate.", "A shell's centre is the mean energy of the middle 80% of its filled states, over all its element's atoms, and its marks are the means around their 10% and 90% points. Its count includes its share of the bonds, so a formally empty shell has one too.", "Energies are from the valence-band top, and states are counted down to −12 eV, or −17 for Rb 4p, Te 5s and Te 5p. A shell may have gaps between its marks, so its centre is a mean and needn't be a level. Weight in a distant band can pull a mark far out, and the centre too.", "The shares of the highest filled and the lowest empty state are means over any states that are degenerate with them. Those within 0.3 eV can differ, since a flatter band nearby can outweigh that state.", "The rest of the states lies in shells that aren't named, such as most elements' outer s, or in no orbital, as between the atoms. Most metals' empty p shells aren't projected on, so their neighbours' counts and shares take in part of that weight.", "These states are calculated without spin–orbit coupling, which would split Pt 5d, Rb 4p and Te 5p.", "The remaining notes are on the crystal's structure and ground state.", "Without spin–orbit coupling, a narrow gap in r²SCAN+rVV10 of a compound of Sb, Te, Hg or Tl can be too wide as well as too narrow.", "With spin–orbit coupling a gap in r²SCAN+rVV10 is usually too narrow, so it needn't be nearer the real one than the gap without."], "values": {"filled_shells": {"Rb 4p": {"electrons_per_atom": 6.0, "centre_eV": -11.45, "lower_mark_eV": -11.6, "upper_mark_eV": -11.2}, "Pt 5d": {"electrons_per_atom": 9.0, "centre_eV": -2.99, "lower_mark_eV": -5.1, "upper_mark_eV": -1.3}, "Te 5s": {"electrons_per_atom": 1.8, "centre_eV": -11.43, "lower_mark_eV": -12.5, "upper_mark_eV": -7.3}, "Te 5p": {"electrons_per_atom": 4.3, "centre_eV": -3.0, "lower_mark_eV": -5.4, "upper_mark_eV": -0.6}}, "shares_within_0.3_eV_of_the_valence_band_top_percent": {"Te 5p": 80, "Pt 5d": 15, "the rest": 4}, "shares_within_0.3_eV_of_the_conduction_band_bottom_percent": {"Te 5p": 60, "Pt 5d": 29, "Te 5s": 4, "the rest": 7}, "shares_of_the_highest_filled_state_percent": {"Te 5p": 80, "Pt 5d": 16, "the rest": 4}, "shares_of_the_lowest_empty_state_percent": {"Te 5p": 57, "Pt 5d": 32, "Te 5s": 6, "the rest": 5}}, "structure": {"cell": {"a": 7.946, "c": 20.178}, "sites": [["Rb", "6c", 0, 0, 0.2084], ["Pt", "3a", 0, 0, 0], ["Pt", "9e", 0.5, 0, 0], ["Te", "18h", 0.1621, 0.8379, 0.6013]], "relaxed_in": "r²SCAN+rVV10", "starting_structure": "a calculated one, made by putting other elements into a structure from the Materials Project or the Crystallography Open Database and relaxing it with the learned potential PET-OMat"}, "ground_state": {"method": "r²SCAN+rVV10", "program": "our DFT code", "energy_above_hull_meV_per_atom": 0, "magnetic_order": "none"}, "notes_on_the_results": {"notes": ["The highest energy at which Rb 4p holds most of the states is −11.32 eV, with no empty range between that and the next filled states."]}, "run_times": {"this_property": ["Our DFT code, r²SCAN+rVV10 single point with density of states (12 atoms, 5×5×5 k-mesh, 9×9×9 k-mesh for the density of states): 20 s on 16 vCPUs (AMD EPYC)."]}}